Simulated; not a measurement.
{"formula": "Sc3IrZn8", "space_group": "R3m", "property": "electric field gradients and quadrupole couplings", "method": {"name": "r²SCAN", "program": "dft", "known_error": "These runs use's own PAW data, which differ from the ground state's."}, "notes": ["The gradients are for atoms at rest. Vzz is the tensor's principal value of largest size. A coupling is the size of eQVzz/h, for the isotope's tabulated quadrupole moment Q (Stone, IAEA, INDC(NDS)-0833, 2021). A site's number counts its element's sites in the structure's order.", "Spin–orbit coupling is left out, which can move the gradients at and beside Ir. In our tests it moved some heavy elements' by next to nothing, and Bi's in Bi₂Se₃ by over half."], "caution": "Some of these results are doubtful; see the notes after them.", "structure": {"cell": {"a": 5.055, "c": 25.114}, "sites": [["Sc", "3a", 0, 0, 0], ["Sc", "3a", 0, 0, 0.1256], ["Sc", "3a", 0, 0, 0.5139], ["Ir", "3a", 0, 0, 0.6238], ["Zn", "3a", 0, 0, 0.3156], ["Zn", "3a", 0, 0, 0.8169], ["Zn", "9b", 0.167, 0.833, 0.9011], ["Zn", "9b", 0.1682, 0.8318, 0.3975]], "relaxed_in": "r²SCAN", "starting_structure": "a calculated one from the Alexandria database"}, "values": {"sites": {"Sc1": {"Vzz_1e21_V_per_m2": -0.34, "asymmetry": 0.0, "isotope": "45Sc", "quadrupole_coupling_size_MHz": 1.83, "highest_NQR_line_MHz": 0.392}, "Sc2": {"Vzz_1e21_V_per_m2": -1.3, "asymmetry": 0.0, "isotope": "45Sc", "quadrupole_coupling_size_MHz": 6.91, "highest_NQR_line_MHz": 1.48}, "Sc3": {"Vzz_1e21_V_per_m2": -1.7, "asymmetry": 0.0, "isotope": "45Sc", "quadrupole_coupling_size_MHz": 9.05, "highest_NQR_line_MHz": 1.94}, "Ir": {"Vzz_1e21_V_per_m2": 1.33, "asymmetry": 0.0, "Vzz_axis": "along c (towards a neighbouring Sc)", "isotope": "191Ir", "quadrupole_coupling_size_MHz": 26.3, "highest_NQR_line_MHz": 13.2}, "Zn1": {"Vzz_1e21_V_per_m2": -0.03}, "Zn2": {"Vzz_1e21_V_per_m2": 2.81, "asymmetry": 0.0, "isotope": "67Zn", "quadrupole_coupling_size_MHz": 8.29, "highest_NQR_line_MHz": 2.49}, "Zn3": {"Vzz_1e21_V_per_m2": -0.97, "asymmetry": 0.5, "isotope": "67Zn", "quadrupole_coupling_size_MHz": 2.87, "highest_NQR_line_MHz": 0.824}, "Zn4": {"Vzz_1e21_V_per_m2": -3.6, "asymmetry": 0.47, "isotope": "67Zn", "quadrupole_coupling_size_MHz": 10.6, "highest_NQR_line_MHz": 3.06}}}, "ground_state": {"method": "r²SCAN", "program": "dft", "energy_above_hull_meV_per_atom": 52, "magnetic_order": "none"}, "notes_on_the_results": {"notes": ["By Löwdin's projections in the DFT code, Ir's d orbitals hold 8.36 electrons, and dxy + dx²−y² − (dxz + dyz)/2 − dz² is −0.03, with z along the axis of Vzz. These counts move charge from anions to cations, so they compare only between sites with like neighbours, and to about 0.03 electron. A positive imbalance makes Vzz more positive, but uneven p orbitals, which aren't counted, often outweigh it.", "The gradient at Ir is less sure than the known error says.", "At Sc1, Sc2, Sc3, Zn1, Zn2, Zn3 and Zn4, a coarser mesh of k-points may change the gradient by up to a quarter, or by 0.04 × 10²¹ V/m² where it is small.", "At Zn1 the asymmetry comes out as 0.00, and 67Zn's coupling and highest NQR line as 0.076 and 0.023 MHz. Only Vzz is given as a value, and it shows only that the gradient is near zero, since in a metal so small a one may be mostly the k-mesh's noise."]}, "run_times": {"this_property": ["r²SCAN single point with electric field gradients (12 atoms, 1,323 k-points): 1.8 min on 4 vCPUs (Intel Xeon).", "r²SCAN single point with electric field gradients on a coarser k-mesh as a check (12 atoms, 500 k-points): 59 s on 4 vCPUs (Intel Xeon).", "r²SCAN single point (12 atoms, 500 k-points): 59 s on 4 vCPUs (Intel Xeon).", "Together these used 15 vCPU-minutes."]}}